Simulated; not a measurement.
{"material": "amorphous Zn₇₃Sn₂₇ oxide", "family": "amorphous oxide semiconductors", "design": {"base": "Zn", "second": "Sn", "second_percent": 27, "third": null, "third_percent": 0, "fourth": null, "fourth_percent": 0}, "nominal_atomic_percent": {"O": 55.95, "Sn": 11.89, "Zn": 32.16}, "method": "One cell of this glass, which learned potentials quenched from the melt and DFT then relaxed. One cell's values scatter about the glass's. Springs kept the hot anions from pairing. So fast a quench leaves more disorder than a real glass has, and the composition may really crystallise or unmix. VASP then calculated the cells in r²SCAN+rVV10 at one k-point, without spin. A cell counts as relaxed if no force is over 0.15 eV/Å. A learned potential proposes how the ions follow a strain or a field, and directions in which it slides are pinned. That can leave one cell's modulus a fifth too high. The moduli are Voigt's averages, an upper bound. Neighbours are counted within 1.32 times the cation's usual distance to its three nearest anions, and their means are over the cations. The mean bond length averages each kind of bond's median. The formation energy is from the elements' crystals and molecules, whose runs had their own cutoff and k-meshes, with no correction. The electrons' responses are plain r²SCAN's. ε∞ is from our DFT code, by perturbation theory on a 3×3×3 mesh, with the cells as VASP had relaxed them. The ions' part of κ is VASP's, with Born charges from a finite field at one k-point. The spectrum is VASP's, of independent electrons on a 3×3×3 mesh, with the empty bands raised by HSE06's shift. Tauc's line is fitted where α is 30,000 to 200,000 per cm, and no gap is given where it ends well below the cells' lowest transitions. The index is at 633 nm, from our DFT code's ε∞, with that spectrum's dispersion.", "check_against_measurements": {"summary": "Against measurements on dense films and bulk glasses of oxides and oxynitrides, this method's mean error, and its root-mean-square error in a change, were: density 1% low and 5% (45 cases); Young's modulus 18% low and 21% (29 cases); index 1% high and 3% (34 cases); dielectric constant κ 3% low and 37% (76 cases); Tauc gap 13% low and 23% (31 cases, and 1 with no value). Over amorphous materials of all sorts, they were 1% high and 2% for 50 bond lengths, and 1% high and 13% for 53 coordination numbers. No formation energy or thermal conductivity was compared. Those cases had ε∞ from VASP's finite field at one k-point, so the index and κ with our DFT code's ε∞ haven't been compared with measurements.", "properties": {"density": {"bar": "met", "least_change_taken_as_resolved": "12%"}, "Young's modulus": {"bar": "missed, with an error in a change of 21% (23% among films), against a bar of 11% and 64% for predicting no change", "least_change_taken_as_resolved": "26%"}, "refractive index": {"bar": "missed, with an error in a change of 4.1% among films, against a bar of 3.5% and 19% for predicting no change", "least_change_taken_as_resolved": "7%"}, "dielectric constant κ": {"bar": "missed, with an error in a change of 37% (45% among films), against a bar of 15% and 90% for predicting no change", "least_change_taken_as_resolved": "57%"}, "mean bond length": {"bar": "missed, with an error in a change of 2.7% among films, against a bar of 2% and 22% for predicting no change", "least_change_taken_as_resolved": "4%"}, "mean coordination number": {"bar": "missed, with an error in a change of 13% (15% among films), against a bar of 10% and 69% for predicting no change", "least_change_taken_as_resolved": "17%"}}}, "atoms_in_the_cell": {"O": 57, "Sn": 12, "Zn": 33}, "density_g_per_cm3": 5.992, "youngs_modulus_gpa": 114.965, "mean_coordination": 4.733, "mean_bond_length_angstrom": 2.027, "formation_energy_ev_per_atom": -1.618, "static_dielectric_constant": 14.503, "refractive_index": 2.136, "bulk_modulus_gpa": 103.535, "shear_modulus_gpa": 43.715, "electronic_dielectric_constant": 4.299, "hse06_gap_between_levels_at_gamma_ev": 2.225, "failures": [], "structure_from_the_learned_potential": {"cubic_cell_side_angstrom": 10.785, "positions_angstrom": {"O": [[5.675, 9.078, 5.767], [3.03, 5.259, 9.113], [4.714, 6.511, 7.436], [0.557, 10.326, 8.223], [5.372, 8.656, 2.427], [8.906, 4.719, 5.279], [3.603, 0.624, 9.493], [0.969, 2.732, 0.844], [8.56, 3.875, 10.504], [7.595, 4.397, 2.908], [7.438, 1.939, 4.835], [4.207, 2.987, 9.159], [9.136, 7.891, 6.568], [4.77, 0.774, 4.801], [2.743, 10.642, 3.382], [6.216, 2.966, 1.029], [6.561, 8.736, 8.512], [2.427, 7.995, 2.383], [8.582, 1.563, 1.912], [10.752, 6.868, 3.799], [8.893, 6.041, 1.343], [2.854, 8.219, 5.387], [3.818, 1.389, 1.12], [5.451, 6.026, 4.512], [2.257, 2.518, 3.654], [3.548, 4.223, 1.499], [9.321, 0.464, 9.785], [9.408, 8.231, 9.572], [5.913, 5.142, 9.549], [8.059, 5.956, 8.179], [6.32, 3.966, 6.943], [8.864, 2.657, 7.65], [2.541, 5.27, 3.791], [8.121, 10.51, 7.164], [10.583, 5.225, 8.96], [2.488, 0.347, 6.298], [3.572, 3.337, 6.588], [1.655, 10.486, 0.248], [5.524, 6.081, 1.519], [6.088, 0.638, 2.686], [1.489, 2.33, 8.611], [3.172, 7.779, 10.52], [8.375, 9.892, 4.405], [5.245, 0.987, 7.351], [0.126, 0.327, 2.859], [3.314, 9.031, 8.006], [0.35, 9.571, 5.264], [6.125, 10.743, 10.455], [5.129, 3.123, 3.725], [1.009, 5.459, 0.808], [8.223, 9.329, 1.43], [1.079, 7.443, 7.701], [10.604, 3.899, 3.006], [8.048, 6.96, 3.998], [10.539, 1.561, 5.844], [6.886, 2.248, 9.331], [0.143, 8.623, 1.018]], "Sn": [[6.393, 9.956, 1.409], [7.758, 4.032, 8.624], [1.447, 9.773, 2.11], [1.684, 4.139, 2.179], [9.341, 5.468, 3.388], [9.915, 6.914, 8.101], [7.016, 2.505, 2.886], [3.257, 1.584, 7.751], [4.617, 4.562, 7.94], [3.977, 1.509, 3.082], [5.212, 1.791, 10.456], [1.558, 9.253, 6.854]], "Zn": [[3.748, 9.936, 5.005], [6.366, 6.887, 8.695], [1.404, 4.218, 9.012], [4.313, 5.037, 0.001], [7.244, 1.286, 7.705], [9.545, 10.656, 5.855], [10.745, 9.866, 10.04], [10.081, 4.987, 0.099], [4.143, 7.557, 1.413], [2.126, 1.568, 10.674], [6.454, 7.113, 3.05], [7.097, 5.309, 5.265], [4.626, 7.343, 5.667], [8.157, 9.797, 9.091], [10.427, 2.129, 2.098], [10.537, 1.376, 8.014], [7.422, 8.698, 6.583], [9.072, 10.505, 2.734], [5.116, 9.793, 7.652], [7.159, 4.867, 0.97], [4.612, 4.945, 3.035], [1.163, 0.835, 4.682], [1.502, 7.236, 0.712], [2.944, 7.125, 8.533], [9.591, 8.157, 4.678], [8.418, 1.881, 10.694], [9.186, 7.803, 0.743], [5.631, 2.377, 5.726], [3.028, 9.62, 9.883], [1.837, 7.114, 4.091], [6.601, 10.683, 4.679], [9.147, 2.886, 5.664], [2.779, 3.842, 4.988]]}}, "structure_relaxed_by_dft": {"cubic_cell_side_angstrom": 10.759, "positions_angstrom": {"O": [[5.658, 9.051, 5.745], [3.028, 5.247, 9.103], [4.709, 6.491, 7.422], [0.554, 10.29, 8.206], [5.35, 8.647, 2.441], [8.907, 4.709, 5.279], [3.627, 0.603, 9.456], [0.968, 2.729, 0.825], [8.542, 3.863, 10.489], [7.573, 4.388, 2.901], [7.425, 1.93, 4.834], [4.189, 2.978, 9.139], [9.126, 7.889, 6.551], [4.743, 0.777, 4.796], [2.748, 10.599, 3.364], [6.206, 2.946, 1.031], [6.531, 8.72, 8.507], [2.419, 7.968, 2.363], [8.557, 1.557, 1.911], [10.714, 6.864, 3.767], [8.871, 6.026, 1.346], [2.839, 8.185, 5.37], [3.823, 1.351, 1.11], [5.432, 5.998, 4.512], [2.242, 2.509, 3.639], [3.556, 4.183, 1.492], [9.32, 0.477, 9.761], [9.373, 8.209, 9.549], [5.919, 5.12, 9.532], [8.032, 5.946, 8.12], [6.311, 3.971, 6.911], [8.851, 2.651, 7.633], [2.534, 5.258, 3.769], [8.096, 10.484, 7.149], [10.536, 5.201, 8.93], [2.473, 0.345, 6.276], [3.561, 3.333, 6.572], [1.662, 10.455, 0.251], [5.51, 6.077, 1.504], [6.078, 0.634, 2.692], [1.489, 2.315, 8.622], [3.178, 7.753, 10.484], [8.356, 9.871, 4.397], [5.235, 0.996, 7.324], [0.128, 0.337, 2.848], [3.301, 9.011, 7.975], [0.355, 9.55, 5.23], [6.162, 10.728, 10.425], [5.112, 3.118, 3.723], [1.053, 5.421, 0.737], [8.198, 9.31, 1.423], [1.077, 7.414, 7.676], [10.576, 3.911, 2.968], [8.011, 6.943, 4.024], [10.526, 1.557, 5.843], [6.865, 2.256, 9.297], [0.136, 8.597, 1.017]], "Sn": [[6.37, 9.936, 1.408], [7.755, 4.029, 8.61], [1.436, 9.746, 2.109], [1.689, 4.128, 2.161], [9.302, 5.459, 3.389], [9.89, 6.898, 8.078], [7.002, 2.5, 2.891], [3.239, 1.574, 7.724], [4.609, 4.546, 7.926], [3.964, 1.501, 3.071], [5.205, 1.785, 10.422], [1.549, 9.229, 6.829]], "Zn": [[3.744, 9.897, 4.98], [6.349, 6.872, 8.678], [1.398, 4.205, 9.078], [4.285, 5.052, 0.002], [7.226, 1.297, 7.664], [9.527, 10.633, 5.847], [10.721, 9.834, 10.026], [10.057, 4.976, 0.11], [4.133, 7.548, 1.412], [2.122, 1.56, 10.627], [6.422, 7.109, 3.072], [7.083, 5.304, 5.318], [4.6, 7.31, 5.653], [8.128, 9.788, 9.083], [10.395, 2.132, 2.079], [10.494, 1.373, 8.039], [7.402, 8.674, 6.572], [9.052, 10.487, 2.725], [5.1, 9.78, 7.634], [7.133, 4.85, 0.958], [4.615, 4.933, 3.021], [1.162, 0.845, 4.662], [1.493, 7.214, 0.695], [2.945, 7.105, 8.501], [9.558, 8.157, 4.653], [8.378, 1.865, 10.675], [9.147, 7.782, 0.74], [5.604, 2.392, 5.704], [3.029, 9.59, 9.86], [1.822, 7.093, 4.075], [6.58, 10.66, 4.691], [9.144, 2.875, 5.648], [2.769, 3.837, 4.975]]}}, "run_times": ["r²SCAN response to a field in our DFT code, 4 runs (100 to 102 atoms): 26 to 28 s each on one H100."]}